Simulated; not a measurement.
{"formula": "Ba3B2Se6", "space_group": "C2/m", "property": "lattice thermal conductivity", "of": {"temperature_K": 600}, "method": {"name": "the phonons' Boltzmann equation with three-phonon, four-phonon and isotope scattering, and wave-like tunnelling between branches, on forces from r²SCAN+rVV10", "program": "The DFT code, phono3py 4.13 and FourPhonon 1.3, with our own scripts for the force constants", "known_error": "In our tests near 300 K, some in PBEsol, crystals that were too anharmonic for this method or had imaginary modes came out at 0.3 to 4 times the measured value."}, "notes": ["The crystal is taken as perfectly ordered, and any mixing of its elements on one kind of site, as in a solid solution, would usually lower the conductivity, and greatly if their masses differ widely.", "An element's sites are numbered in the order in which the structure lists them.", "Wavevectors q are in the reciprocal axes of the conventional cell.", "The remaining notes are on the crystal's structure and ground state.", "The gap in r²SCAN+rVV10 is typically 20 to 30% too narrow, by our tests."], "caution": "Some of these results are doubtful; see the notes after them.", "structure": {"cell": {"a": 7.555, "b": 6.951, "c": 12.631, "beta": 101.15}, "sites": [["Ba", "2a", 0, 0, 0], ["Ba", "4i", 0.165, 0, 0.3529], ["B", "4i", 0.2558, 0, 0.7625], ["Se", "4i", 0.3099, 0, 0.6143], ["Se", "8j", 0.1976, 0.2396, 0.8264]], "relaxed_in": "r²SCAN+rVV10", "starting_structure": "a calculated one from the Alexandria database"}, "values": {"conductivity_W_per_m_K": null}, "ground_state": {"method": "r²SCAN+rVV10", "program": "dft", "energy_above_hull_meV_per_atom": 68, "magnetic_order": "none"}, "notes_on_the_results": {"notes": ["The conductivity isn't settled, since at 600 K the calculated widths of its phonons are on average 18.9% of their frequencies, counting none as over 100%, and we trust this perturbation theory only up to 8%. Without four-phonon scattering, whose calculated rates are unsure once they are so high, the mean width would be 9.9%. The fitted force constants give no imaginary phonon.", "The solution itself came to 0.33 W/(m K), as a mean over directions. That and the figures below may be far off, and count as no values. In our tests, crystals that were too anharmonic mostly came out at 0.4 to 0.9 times their measured conductivities, but CuI at 4 times. The force constants were fitted to the forces in 128 randomly displaced supercells, with Born charges found by perturbation theory with r²SCAN.", "By direction, the solution came to 0.21 W/(m K) along a, 0.42 along b and 0.38 along c, and its principal values are 0.18, 0.39 and 0.42. The lowest lies 11° from the normal to b and c.", "The heat capacity is 1.35 MJ/(m³ K). In displacements as large as classical thermal motion's, the cubic forces are 28% of the harmonic ones. The strongest bonds set that figure, which says little of a loosely held atom. Over all the modes, most of which carry little heat, the phonons' widths are on average 18.9% of their frequencies, and would be 9.9% without four-phonon scattering. Four-phonon collisions make 34% of the scattering of those that carry the heat.", "Half of the heat is carried by phonons below 30 cm⁻¹, and nine tenths below 115, in a spectrum that reaches 763 and whose widest gap runs from 415 to 674. Half is carried by free paths of over 1.7 nm, in modes that hold 1.2% of the heat capacity. Half is carried by phonons that are faster than 1.5 km/s, and half by those that live longer than 1.1 ps. These medians follow whichever modes still carry the heat, so more scattering can raise them. Those figures are of the mean over directions. In the worst one, half of the heat is carried by modes that hold 0.73% of the heat capacity, and the carriers' velocities have a median component that way of 0.79 km/s, and their lifetimes a median of 1.1 ps. In the best, those are 1.3%, 1.3 km/s and 0.73 ps.", "By frequency, in steps of 20 cm⁻¹ from zero, the shares of the heat are 33, 26, 11, 9, 6, 6 and 3%, with 5% above 140. By branch, counted from the lowest at each wavevector, the first 6 carry 16, 24, 16, 7, 6 and 2%, and the other 27 together 31%.", "These are the 8 modes with the largest shares of the heat on this mesh of 810 wavevectors, each with its number of equivalent wavevectors, its frequency, speed and lifetime, and their joint share: branch 1 at q = (0, 0, 1/5), ×2, 9 cm⁻¹, 1.5 km/s, 39 ps, 3.6%; branch 2 at q = (0, 1/9, 0), ×2, 10 cm⁻¹, 1.9 km/s, 21 ps, 3.3%; branch 2 at q = (0, 0, 1/5), ×2, 9 cm⁻¹, 1.8 km/s, 23 ps, 3.1%; branch 3 at q = (0, 1/9, 0), ×2, 20 cm⁻¹, 3.6 km/s, 4.3 ps, 2.3%; branch 2 at q = (1/9, 1/9, 0), ×4, 12 cm⁻¹, 1.7 km/s, 10 ps, 2.2%; branch 3 at q = (1/9, 1/9, 0), ×4, 22 cm⁻¹, 3.1 km/s, 3.1 ps, 2.1%; branch 2 at q = (1/9, 0, −1/5), ×2, 11 cm⁻¹, 1.8 km/s, 15 ps, 1.8%; branch 3 at q = (0, 1/9, 1/5), ×4, 26 cm⁻¹, 3.2 km/s, 2.1 ps, 1.5%. The modes nearest Γ also stand for the longer waves that the mesh misses, so their shares, and those of the lowest frequencies, depend on the mesh. The four-phonon rates are sampled at random, so the lifetime and share of a mode that is scattered mostly that way can be far off.", "It would be 29% higher without four-phonon scattering, 1% higher with one isotope of each element, and the same by relaxation times. Tunnelling between modes gives 57% of it, or 0.19 W/(m K), which is left out of the shares of the heat above. Our own correction for the longest sound waves, which phono3py's mesh samples poorly, gives 6% of the conductivity. In grains of 100 nm, whose walls scatter every phonon, it is 0.32 W/(m K), or 97% as much. That includes 0.19 W/(m K) of tunnelling, which was calculated again with the walls' scattering added to the modes' widths. Of the heat in those grains, tunnelling aside, half is carried below 35 cm⁻¹ and nine tenths below 117, and the lowest three branches carry 52%. With tunnelling, the conductivity within such a grain is 0.21 W/(m K) along a, 0.41 along b and 0.36 along c. Tunnelling isn't calculated again for the mean values without four-phonon scattering and with one isotope of each element, but is held at 0.19 W/(m K).", "By the fitted force constants, the lowest optical mode at Γ is 34 cm⁻¹, moving the atoms mostly along b, with 56% of its kinetic energy on Se (33% on Se2 and 23% on Se1) and 42% on Ba (42% on Ba2); and the lowest mode of the waves that double the cell, at q = (0, 0, 1/2), is 16 cm⁻¹, moving the atoms mostly along a, with 54% of its kinetic energy on Se (39% on Se2 and 15% on Se1) and 44% on Ba (26% on Ba2 and 18% on Ba1). Under 40 cm⁻¹ the fit can be off by tens of cm⁻¹, and can hide a weak instability. A mode can be low because its atoms are heavy, so these shares needn't show which atom is held most loosely.", "At 600 K its phonons are strongly damped. Heat then also shifts their frequencies, which is left out, and can change the value by a third or more.", "A separate calculation of its harmonic spectrum, by frozen waves, found no imaginary mode at its own wavevectors."]}, "run_times": {"this_property": ["Drawing of randomly displaced supercells: 1 s on 4 vCPUs (AMD EPYC).", "r²SCAN+rVV10 single point, 132 runs: from 7 s (33 atoms, 12 k-points) to 28 s (55 atoms, 8 k-points) on 16 vCPUs (AMD EPYC), summing to 34 min.", "r²SCAN DFPT permittivity and Born charges with their ground state (11 atoms, 48 k-points, further k-points of its own for the field's response): 42 s on 16 vCPUs (AMD EPYC).", "phono3py and FourPhonon, phonon Boltzmann transport with three-phonon scattering and randomly sampled four-phonon processes, after a fit of force constants to given forces (11 atoms, 810 three-phonon q-points): 5.4 min on 16 vCPUs (AMD EPYC).", "Together these used 11 vCPU-hours."]}}